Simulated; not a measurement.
{"material": "amorphous Si₇₂Ca₂₈ oxynitride with 67% N", "family": "silicate glasses and oxynitrides", "design": {"base": "Si", "second": "Ca", "second_percent": 28, "third": null, "third_percent": 0, "fourth": null, "fourth_percent": 0, "nitrogen": 67}, "nominal_atomic_percent": {"Ca": 12.24, "N": 37.72, "O": 18.58, "Si": 31.46}, "method": "One cell of this glass, which learned potentials quenched from the melt and DFT then relaxed. One cell's values scatter about the glass's. Springs kept the hot anions from pairing. So fast a quench leaves more disorder than a real glass has, and the composition may really crystallise or unmix. VASP then calculated the cells in r²SCAN+rVV10 at one k-point, without spin. A cell counts as relaxed if no force is over 0.15 eV/Å. A learned potential proposes how the ions follow a strain or a field, and directions in which it slides are pinned. That can leave one cell's modulus a fifth too high. The moduli are Voigt's averages, an upper bound. Neighbours are counted within 1.32 times the cation's usual distance to its three nearest anions, and their means are over the cations. The mean bond length averages each kind of bond's median. The formation energy is from the elements' crystals and molecules, whose runs had their own cutoff and k-meshes, with no correction. The electrons' responses are plain r²SCAN's. The spectrum is of independent electrons on a finer mesh, with the empty bands raised by HSE06's shift. Tauc's line is fitted where α is 30,000 to 200,000 per cm, and no gap is given where it ends well below the cells' lowest transitions. The index is at 633 nm, from ε∞ in a finite field, with that spectrum's dispersion.", "check_against_measurements": {"summary": "Against measurements on dense films and bulk glasses of oxides and oxynitrides, this method's mean error, and its root-mean-square error in a change, were: density 1% low and 5% (45 cases); Young's modulus 18% low and 21% (29 cases); index 1% high and 3% (34 cases); dielectric constant κ 3% low and 37% (76 cases); Tauc gap 13% low and 23% (31 cases, and 1 with no value). Over amorphous materials of all sorts, they were 1% high and 2% for 50 bond lengths, and 1% high and 13% for 53 coordination numbers. No formation energy or thermal conductivity was compared.", "properties": {"density": {"bar": "met", "least_change_taken_as_resolved": "12%"}, "Young's modulus": {"bar": "missed, with an error in a change of 21% (23% among films), against a bar of 11% and 64% for predicting no change", "least_change_taken_as_resolved": "26%"}, "refractive index": {"bar": "missed, with an error in a change of 4.1% among films, against a bar of 3.5% and 19% for predicting no change", "least_change_taken_as_resolved": "7%"}, "dielectric constant κ": {"bar": "missed, with an error in a change of 37% (45% among films), against a bar of 15% and 90% for predicting no change", "least_change_taken_as_resolved": "45%"}, "Tauc gap": {"bar": "missed, with an error in a change of 23%, against a bar of 9% and 39% for predicting no change", "least_change_taken_as_resolved": "26%"}, "mean bond length": {"bar": "missed, with an error in a change of 2.7% among films, against a bar of 2% and 22% for predicting no change", "least_change_taken_as_resolved": "4%"}, "mean coordination number": {"bar": "missed, with an error in a change of 13% (15% among films), against a bar of 10% and 69% for predicting no change", "least_change_taken_as_resolved": "17%"}}}, "atoms_in_the_cell": {"Ca": 12, "N": 36, "O": 18, "Si": 30}, "density_g_per_cm3": 2.91, "youngs_modulus_gpa": 132.306, "mean_coordination": 4.762, "mean_bond_length_angstrom": 2.036, "formation_energy_ev_per_atom": -1.829, "bulk_modulus_gpa": 95.186, "shear_modulus_gpa": 52.157, "failures": [], "structure_from_the_learned_potential": {"cubic_cell_side_angstrom": 10.669, "positions_angstrom": {"Ca": [[9.512, 4.571, 3.474], [3.577, 3.3, 8.983], [7.006, 5.672, 6.358], [1.87, 3.474, 2.026], [6.969, 2.109, 6.3], [0.423, 6.161, 10.145], [7.616, 7.803, 8.728], [2.953, 4.899, 5.052], [7.936, 1.494, 2.981], [4.384, 0.894, 3.032], [10.026, 4.036, 7.057], [1.476, 10.006, 4.56]], "N": [[3.954, 3.56, 3.292], [10.561, 7.656, 1.857], [1.18, 2.639, 8.288], [4.248, 6.724, 4.536], [0.118, 2.012, 3.177], [1.581, 9.103, 0.252], [1.234, 8.328, 8.423], [9.934, 8.429, 4.58], [0.429, 10.611, 8.88], [9.188, 8.968, 7.326], [5.937, 7.9, 6.511], [5.436, 7.986, 2.067], [10.101, 0.326, 5.36], [6.276, 3.334, 2.332], [4.731, 5.079, 0.761], [2.47, 0.806, 9.958], [3.972, 7.41, 10.239], [10.006, 10.108, 1.917], [2.047, 0.294, 2.34], [7.743, 5.622, 2.305], [2.672, 8.317, 2.771], [7.853, 8.394, 2.653], [3.377, 6.677, 7.247], [3.97, 2.383, 0.819], [2.487, 0.795, 6.192], [2.103, 5.921, 1.435], [5.297, 10.558, 6.873], [0.813, 6.067, 3.863], [4.18, 9.97, 0.803], [6.663, 7.164, 0.147], [8.811, 3.126, 1.626], [3.48, 9.719, 8.422], [5.539, 5.693, 8.67], [7.141, 4.375, 10.462], [3.005, 8.78, 5.976], [5.283, 9.355, 4.168]], "O": [[0.862, 6.877, 6.333], [9.106, 5.587, 8.859], [9.313, 5.78, 5.513], [5.919, 1.79, 4.391], [9.25, 3.015, 9.57], [5.934, 9.232, 9.53], [8.937, 2.776, 5.026], [2.833, 5.418, 9.535], [0.345, 4.203, 0.48], [7.721, 3.778, 7.668], [7.597, 9.987, 5.4], [3.162, 3.409, 6.736], [9.743, 8.578, 9.995], [0.211, 1.642, 0.429], [6.499, 0.077, 2.162], [5.095, 1.027, 9.435], [6.062, 4.175, 5.201], [0.784, 2.833, 5.648]], "Si": [[4.267, 7.974, 3.444], [5.996, 5.617, 10.304], [0.453, 0.794, 2.078], [3.965, 0.91, 0.035], [9.529, 8.638, 2.893], [6.083, 9.42, 5.767], [1.01, 1.418, 9.416], [7.509, 4.159, 1.475], [10.314, 1.878, 4.807], [4.029, 6.41, 8.768], [3.353, 6.02, 0.407], [10.504, 6.804, 5.059], [5.072, 10.275, 8.599], [3.457, 10.272, 6.775], [1.965, 2.305, 6.758], [2.631, 9.576, 1.524], [2.027, 7.748, 7.066], [5.196, 8.434, 0.243], [4.713, 3.607, 1.69], [1.991, 9.796, 9.336], [6.406, 9.318, 2.819], [9.909, 3.059, 0.406], [4.337, 7.494, 6.029], [9.221, 9.637, 5.773], [7.077, 7.052, 1.831], [10.624, 8.954, 0.699], [1.406, 6.952, 2.538], [5.559, 3.334, 3.948], [8.208, 4.235, 9.15], [10.37, 9.161, 8.467]]}}, "structure_relaxed_by_dft": {"cubic_cell_side_angstrom": 10.648, "positions_angstrom": {"Ca": [[9.553, 4.526, 3.427], [3.656, 3.315, 8.939], [7.019, 5.69, 6.281], [1.866, 3.457, 2.023], [6.892, 2.178, 6.312], [0.397, 6.159, 10.157], [7.614, 7.765, 8.716], [2.924, 4.874, 5.059], [7.892, 1.491, 3.043], [4.379, 0.893, 3.013], [10.026, 4.07, 7.031], [1.478, 9.993, 4.553]], "N": [[3.92, 3.548, 3.288], [10.542, 7.637, 1.851], [1.203, 2.675, 8.28], [4.246, 6.683, 4.508], [0.119, 2.034, 3.18], [1.573, 9.078, 0.252], [1.232, 8.319, 8.396], [9.944, 8.409, 4.57], [0.42, 10.609, 8.85], [9.156, 8.945, 7.301], [5.918, 7.883, 6.484], [5.434, 7.962, 2.054], [10.091, 0.325, 5.346], [6.246, 3.338, 2.357], [4.724, 5.085, 0.773], [2.464, 0.798, 9.936], [3.96, 7.396, 10.201], [9.981, 10.1, 1.917], [2.039, 0.3, 2.339], [7.759, 5.601, 2.281], [2.67, 8.293, 2.755], [7.842, 8.37, 2.653], [3.359, 6.637, 7.213], [3.951, 2.401, 0.805], [2.463, 0.78, 6.194], [2.093, 5.903, 1.424], [5.296, 10.538, 6.854], [0.831, 6.044, 3.852], [4.179, 9.957, 0.8], [6.656, 7.146, 0.137], [8.752, 3.053, 1.627], [3.482, 9.702, 8.41], [5.516, 5.655, 8.649], [7.118, 4.343, 10.441], [2.996, 8.751, 5.96], [5.254, 9.333, 4.157]], "O": [[0.839, 6.828, 6.34], [9.088, 5.593, 8.87], [9.292, 5.758, 5.467], [5.873, 1.785, 4.407], [9.249, 3.009, 9.555], [5.943, 9.221, 9.514], [8.917, 2.781, 5.036], [2.813, 5.398, 9.512], [0.272, 4.235, 0.578], [7.726, 3.799, 7.642], [7.59, 9.932, 5.332], [3.212, 3.37, 6.717], [9.716, 8.567, 9.969], [0.234, 1.665, 0.443], [6.49, 0.083, 2.175], [5.092, 1.039, 9.414], [6.006, 4.16, 5.23], [0.798, 2.844, 5.644]], "Si": [[4.264, 7.94, 3.423], [5.986, 5.597, 10.283], [0.444, 0.808, 2.078], [3.957, 0.92, 0.033], [9.519, 8.622, 2.888], [6.07, 9.403, 5.742], [1.019, 1.429, 9.384], [7.486, 4.127, 1.481], [10.298, 1.884, 4.812], [4.011, 6.393, 8.737], [3.341, 6.013, 0.4], [10.495, 6.781, 5.036], [5.075, 10.26, 8.577], [3.452, 10.24, 6.763], [1.976, 2.301, 6.756], [2.626, 9.563, 1.519], [2.014, 7.716, 7.044], [5.19, 8.412, 0.235], [4.693, 3.615, 1.691], [1.986, 9.776, 9.314], [6.396, 9.295, 2.821], [9.868, 3.045, 0.429], [4.322, 7.459, 6.002], [9.21, 9.617, 5.748], [7.082, 7.03, 1.819], [10.599, 8.941, 0.697], [1.412, 6.939, 2.53], [5.509, 3.334, 3.957], [8.198, 4.227, 9.139], [10.345, 9.155, 8.438]]}}, "run_times": ["melt and quench on the learned potential PET-MAD-S 1.6 (with VASP's single points, to correct its pressure), 6 runs (96 to 101 atoms): 5,130 to 8,223 s each on 4 vCPUs (AMD EPYC).", "r²SCAN+rVV10 relaxation in VASP, 6 runs (96 to 101 atoms): 300 to 851 s each on 16 vCPUs (AMD EPYC, Intel Xeon).", "r²SCAN response to a field in VASP, 4 runs (100 to 101 atoms): 817 to 1,579 s each on 16 vCPUs (AMD EPYC, Intel Xeon).", "r²SCAN+rVV10 force constants in VASP, 4 runs (100 to 101 atoms): 551 to 749 s each on 16 vCPUs (AMD EPYC, Intel Xeon).", "r²SCAN+rVV10 elastic constants in VASP, 6 runs (96 to 101 atoms): 514 to 1,214 s each on 16 vCPUs (AMD EPYC, Intel Xeon).", "HSE06 levels in VASP, 4 runs (100 to 101 atoms): 89 to 172 s each on 16 vCPUs (AMD EPYC, Intel Xeon).", "r²SCAN optical spectrum in VASP, 4 runs (100 to 101 atoms): 449 to 759 s each on 16 vCPUs (AMD EPYC, Intel Xeon)."]}